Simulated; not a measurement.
{"formula": "K8Bi2Te", "space_group": "Immm", "property": "band gap", "method": {"name": "HSE06, without phonons or spin–orbit coupling, but for the values that name the coupling", "program": "dft", "known_error": "In our tests on 56 compounds of Tl, Pb or Bi, HSE06 without spin–orbit coupling missed the measured gap by 0.5 eV on average, and was usually too wide."}, "notes": ["The change that spin–orbit coupling makes to the gap is from HSE06 made self-consistent with it.", "The gap with the coupling is the one to compare with measurement.", "In our tests on 16 gaps under 4 eV, HSE06 with the coupling was 0.2 eV narrower than measured on average, and it can be 1 eV narrower in an ionic crystal.", "Coordinates of k are in the reciprocal axes of the conventional cell.", "The remaining notes are on the crystal's structure and ground state.", "The ground state's two gaps alone don't show whether spin–orbit coupling has inverted the bands."], "caution": "Some of these results are doubtful; see the notes after them.", "structure": {"cell": {"a": 5.971, "b": 8.34, "c": 17.954}, "sites": [["K", "4g", 0, 0.2749, 0], ["K", "4i", 0, 0, 0.1842], ["K", "8l", 0, 0.2363, 0.3488], ["Bi", "4j", 0.5, 0, 0.3208], ["Te", "2b", 0, 0.5, 0.5]], "relaxed_in": "r²SCAN+rVV10", "starting_structure": "a calculated one from the Alexandria database"}, "values": {"band_gap_eV": 0.77, "gap_type": "indirect, but nearly direct", "valence_top_at": "zone-boundary point k = (0, 0, 1)", "conduction_bottom_at": "Γ", "least_direct_gap_eV": 0.79, "least_direct_gap_at": "Γ", "band_gap_with_spin_orbit_eV": 0.36, "gap_type_with_spin_orbit": "indirect", "least_direct_gap_with_spin_orbit_eV": 0.43}, "ground_state": {"method": "r²SCAN+rVV10", "program": "dft", "energy_above_hull_meV_per_atom": 7, "band_gap_eV": 0.66, "band_gap_with_spin_orbit_eV": 0.32, "magnetic_order": "none"}, "notes_on_the_results": {"notes": ["In so narrow a gap the coupling may have inverted the bands, which this calculation doesn't check."]}, "run_times": {"this_property": ["HSE06 single point with band energies (11 atoms, 48 k-points, bands at 2 k-points): 18 s on 32 vCPUs (AMD EPYC).", "HSE06 single point with band energies, 2 runs (11 atoms): 14 s (32 k-points, bands at 3 k-points) and 16 s (9 k-points, bands at 5 k-points) on 16 vCPUs.", "HSE06+SOC single point (11 atoms, 32 k-points): 3.1 min on 16 vCPUs (Intel Xeon).", "Together these used 68 vCPU-minutes."]}}